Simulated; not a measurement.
{"formula": "KMgPO4·6H2O", "space_group": "Pmn2_1", "property": "Raman spectrum", "method": {"name": "harmonic modes at Γ, from force constants by displacements in r²SCAN+rVV10, and Born charges and Raman tensors by perturbation theory in r²SCAN, with Placzek's formula for a powder's areas at 532 nm and 300 K, off resonance", "program": "The DFT code, with our own scripts for the modes, their symmetries and their areas", "known_error": "In our tests on 40 insulators, half of 110 measured Raman lines were met within 1.4%, and nine in ten within 7%; the line of largest area was the one that is measured strongest in 8 of 10 crystals (whose spectra we took from memory), and no efficiency was set against a measured one."}, "notes": ["Strongest means of largest area. Widths aren't calculated, and a narrow line may stand taller.", "A mode whose frequency is imaginary or zero has no Raman strength.", "Only a few kinds of bond are examined in naming a mode's motion, so it may also stretch others.", "A negative frequency is an imaginary one.", "Stability away from Γ wasn't calculated.", "The remaining notes are on the crystal's structure and ground state.", "The gap in r²SCAN+rVV10 is typically 20 to 30% too narrow, by our tests."], "caution": "Some of these results are doubtful; see the notes after them.", "structure": {"cell": {"a": 6.814, "b": 6.1, "c": 11.001}, "sites": [["K", "2a", 0, 0.1338, 0.0066], ["Mg", "2a", 0, 0.1191, 0.3537], ["H", "2a", 0, 0.6682, 0.3883], ["H", "2a", 0, 0.7698, 0.5212], ["H", "4b", 0.1181, 0.5018, 0.2352], ["H", "4b", 0.204, 0.2864, 0.5458], ["H", "4b", 0.1757, 0.6782, 0.9251], ["H", "4b", 0.1783, 0.8824, 0.7085], ["H", "4b", 0.2497, 0.1297, 0.7192], ["P", "2a", 0, 0.5002, 0.7277], ["O", "2a", 0, 0.4365, 0.275], ["O", "2a", 0, 0.5179, 0.8669], ["O", "2a", 0, 0.7316, 0.6693], ["O", "2a", 0, 0.8065, 0.4331], ["O", "4b", 0.186, 0.3791, 0.6841], ["O", "4b", 0.206, 0.0241, 0.2286], ["O", "4b", 0.2288, 0.2206, 0.4646]], "relaxed_in": "r²SCAN+rVV10", "starting_structure": "a measured one from the Crystallography Open Database"}, "values": {"lines_allowed_by_symmetry": 147, "strongest_line_cm-1": 3297, "strongest_line_percent_of_area": 28, "strongest_line_efficiency_1e-9_per_cm_per_sr": 66, "total_efficiency_1e-9_per_cm_per_sr": 240, "lines": [{"frequency_cm-1": -36, "symmetry": "A2", "area_percent_of_strongest": null, "kinetic_energy_and_motion": "O 69%, K 17%; shifts H₂O groups"}, {"frequency_cm-1": 22, "symmetry": "B1", "area_percent_of_strongest": null, "kinetic_energy_and_motion": "O 59%, K 39%; shifts H₂O groups"}, {"frequency_cm-1": 47, "symmetry": "A1", "area_percent_of_strongest": null, "kinetic_energy_and_motion": "O 56%, K 22%"}, {"frequency_cm-1": 53, "symmetry": "A2", "area_percent_of_strongest": "<1", "kinetic_energy_and_motion": "K 57%, O 32%"}, {"frequency_cm-1": 54, "symmetry": "B2", "area_percent_of_strongest": "<1", "kinetic_energy_and_motion": "K 56%, O 37%"}, {"frequency_cm-1": 79, "symmetry": "A1", "area_percent_of_strongest": "<1", "kinetic_energy_and_motion": "K 53%, O 41%"}, {"frequency_cm-1": 81, "symmetry": "A2", "area_percent_of_strongest": 1, "kinetic_energy_and_motion": "O 90%; shifts H₂O groups"}, {"frequency_cm-1": 88, "symmetry": "B1", "area_percent_of_strongest": "<1", "kinetic_energy_and_motion": "O 79%, K 17%"}, {"frequency_cm-1": 95, "symmetry": "A1", "area_percent_of_strongest": "<1", "kinetic_energy_and_motion": "K 53%, O 41%"}, {"frequency_cm-1": 100, "symmetry": "B2", "area_percent_of_strongest": "<1", "kinetic_energy_and_motion": "O 63%, K 18%"}, {"frequency_cm-1": 106, "symmetry": "B1", "area_percent_of_strongest": "<1", "kinetic_energy_and_motion": "O 68%, K 20%"}, {"frequency_cm-1": 114, "symmetry": "A1", "area_percent_of_strongest": "<1", "kinetic_energy_and_motion": "O 69%, K 25%"}, {"frequency_cm-1": 115, "symmetry": "B2", "area_percent_of_strongest": "<1", "kinetic_energy_and_motion": "K 52%, O 39%"}, {"frequency_cm-1": 117, "symmetry": "A2", "area_percent_of_strongest": "<1", "kinetic_energy_and_motion": "O 77%, K 16%"}, {"frequency_cm-1": 129, "symmetry": "B2", "area_percent_of_strongest": "<1", "kinetic_energy_and_motion": "O 52%, K 41%"}, {"frequency_cm-1": 134, "symmetry": "B1", "area_percent_of_strongest": "<1", "kinetic_energy_and_motion": "O 90%"}, {"frequency_cm-1": 137, "symmetry": "A2", "area_percent_of_strongest": "<1", "kinetic_energy_and_motion": "O 87%"}, {"frequency_cm-1": 146, "symmetry": "A1", "area_percent_of_strongest": "<1", "kinetic_energy_and_motion": "O 62%, K 21%"}, {"frequency_cm-1": 149, "symmetry": "B2", "area_percent_of_strongest": "<1", "kinetic_energy_and_motion": "O 83%"}, {"frequency_cm-1": 155, "symmetry": "B1", "area_percent_of_strongest": "<1", "kinetic_energy_and_motion": "O 86%; shifts H₂O groups"}, {"frequency_cm-1": 164, "symmetry": "A1", "area_percent_of_strongest": 2, "kinetic_energy_and_motion": "O 74%; shifts H₂O groups"}, {"frequency_cm-1": 168, "symmetry": "A1", "area_percent_of_strongest": 2, "kinetic_energy_and_motion": "O 57%, Mg 26%"}, {"frequency_cm-1": 173, "symmetry": "A2", "area_percent_of_strongest": "<1", "kinetic_energy_and_motion": "O 84%; shifts H₂O groups"}, {"frequency_cm-1": 173, "symmetry": "B2", "area_percent_of_strongest": "<1", "kinetic_energy_and_motion": "O 63%, Mg 21%"}, {"frequency_cm-1": 187, "symmetry": "A2", "area_percent_of_strongest": "<1", "kinetic_energy_and_motion": "O 91%; shifts H₂O groups"}, {"frequency_cm-1": 194, "symmetry": "B1", "area_percent_of_strongest": "<1", "kinetic_energy_and_motion": "O 90%; shifts H₂O groups"}, {"frequency_cm-1": 209, "symmetry": "B2", "area_percent_of_strongest": "<1", "kinetic_energy_and_motion": "O 59%, Mg 22%"}, {"frequency_cm-1": 218, "symmetry": "A2", "area_percent_of_strongest": "<1", "kinetic_energy_and_motion": "O 91%; shifts H₂O groups"}, {"frequency_cm-1": 225, "symmetry": "B1", "area_percent_of_strongest": "<1", "kinetic_energy_and_motion": "O 74%, Mg 19%; shifts H₂O groups"}, {"frequency_cm-1": 229, "symmetry": "B2", "area_percent_of_strongest": "<1", "kinetic_energy_and_motion": "O 90%; shifts H₂O groups"}, {"frequency_cm-1": 233, "symmetry": "A1", "area_percent_of_strongest": "<1", "kinetic_energy_and_motion": "O 86%; shifts H₂O groups"}, {"frequency_cm-1": 238, "symmetry": "B2", "area_percent_of_strongest": "<1", "kinetic_energy_and_motion": "O 80%; shifts H₂O groups"}, {"frequency_cm-1": 244, "symmetry": "B1", "area_percent_of_strongest": "<1", "kinetic_energy_and_motion": "O 83%; shifts H₂O groups"}, {"frequency_cm-1": 246, "symmetry": "A1", "area_percent_of_strongest": 1, "kinetic_energy_and_motion": "O 66%, Mg 27%; shifts H₂O groups"}, {"frequency_cm-1": 251, "symmetry": "A1", "area_percent_of_strongest": 2, "kinetic_energy_and_motion": "O 84%; shifts H₂O groups"}, {"frequency_cm-1": 253, "symmetry": "A2", "area_percent_of_strongest": "<1", "kinetic_energy_and_motion": "O 64%, Mg 27%"}, {"frequency_cm-1": 258, "symmetry": "B2", "area_percent_of_strongest": "<1", "kinetic_energy_and_motion": "O 70%, Mg 22%; shifts H₂O groups"}, {"frequency_cm-1": 271, "symmetry": "A2", "area_percent_of_strongest": "<1", "kinetic_energy_and_motion": "O 86%; shifts H₂O groups"}, {"frequency_cm-1": 278, "symmetry": "B1", "area_percent_of_strongest": "<1", "kinetic_energy_and_motion": "O 85%; shifts H₂O groups"}, {"frequency_cm-1": 287, "symmetry": "B2", "area_percent_of_strongest": "<1", "kinetic_energy_and_motion": "O 87%; shifts H₂O groups"}, {"frequency_cm-1": 288, "symmetry": "A1", "area_percent_of_strongest": 1, "kinetic_energy_and_motion": "O 89%; shifts H₂O groups"}, {"frequency_cm-1": 310, "symmetry": "A1", "area_percent_of_strongest": "<1", "kinetic_energy_and_motion": "O 90%; shifts H₂O groups"}, {"frequency_cm-1": 319, "symmetry": "A2", "area_percent_of_strongest": 2, "kinetic_energy_and_motion": "O 83%; shifts H₂O groups"}, {"frequency_cm-1": 320, "symmetry": "B1", "area_percent_of_strongest": 2, "kinetic_energy_and_motion": "O 88%; shifts H₂O groups"}, {"frequency_cm-1": 325, "symmetry": "B2", "area_percent_of_strongest": "<1", "kinetic_energy_and_motion": "O 91%; shifts H₂O groups"}, {"frequency_cm-1": 336, "symmetry": "B2", "area_percent_of_strongest": "<1", "kinetic_energy_and_motion": "O 87%; shifts H₂O groups"}, {"frequency_cm-1": 339, "symmetry": "A1", "area_percent_of_strongest": "<1", "kinetic_energy_and_motion": "O 88%; shifts H₂O groups"}, {"frequency_cm-1": 354, "symmetry": "B1", "area_percent_of_strongest": "<1", "kinetic_energy_and_motion": "O 86%; shifts H₂O groups"}, {"frequency_cm-1": 376, "symmetry": "A2", "area_percent_of_strongest": "<1", "kinetic_energy_and_motion": "O 91%; shifts H₂O groups"}, {"frequency_cm-1": 382, "symmetry": "B2", "area_percent_of_strongest": "<1", "kinetic_energy_and_motion": "O 58%, Mg 35%; stretches Mg–O"}, {"frequency_cm-1": 393, "symmetry": "A1", "area_percent_of_strongest": "<1", "kinetic_energy_and_motion": "O 89%; shifts H₂O groups"}, {"frequency_cm-1": 394, "symmetry": "A1", "area_percent_of_strongest": "<1", "kinetic_energy_and_motion": "O 46%, Mg 46%; stretches Mg–O"}, {"frequency_cm-1": 397, "symmetry": "B2", "area_percent_of_strongest": "<1", "kinetic_energy_and_motion": "O 83%; shifts H₂O groups"}, {"frequency_cm-1": 433, "symmetry": "A2", "area_percent_of_strongest": "<1", "kinetic_energy_and_motion": "O 93%; bends PO₄ groups"}, {"frequency_cm-1": 446, "symmetry": "B2", "area_percent_of_strongest": 2, "kinetic_energy_and_motion": "O 72%, Mg 23%; stretches Mg–O"}, {"frequency_cm-1": 451, "symmetry": "B1", "area_percent_of_strongest": 2, "kinetic_energy_and_motion": "O 94%; bends PO₄ groups"}, {"frequency_cm-1": 456, "symmetry": "A1", "area_percent_of_strongest": "<1", "kinetic_energy_and_motion": "O 55%, Mg 37%; stretches Mg–O"}, {"frequency_cm-1": 476, "symmetry": "B1", "area_percent_of_strongest": "<1", "kinetic_energy_and_motion": "O 51%, Mg 41%; stretches Mg–O"}, {"frequency_cm-1": 477, "symmetry": "A1", "area_percent_of_strongest": "<1", "kinetic_energy_and_motion": "O 90%; bends PO₄ groups"}, {"frequency_cm-1": 489, "symmetry": "B2", "area_percent_of_strongest": "<1", "kinetic_energy_and_motion": "O 64%, Mg 28%; stretches Mg–O"}, {"frequency_cm-1": 491, "symmetry": "A2", "area_percent_of_strongest": "<1", "kinetic_energy_and_motion": "O 54%, Mg 38%; stretches Mg–O"}, {"frequency_cm-1": 556, "symmetry": "A1", "area_percent_of_strongest": 1, "kinetic_energy_and_motion": "O 72%, P 23%; bends PO₄ groups"}, {"frequency_cm-1": 562, "symmetry": "B2", "area_percent_of_strongest": "<1", "kinetic_energy_and_motion": "O 74%, P 22%; bends PO₄ groups"}, {"frequency_cm-1": 567, "symmetry": "A2", "area_percent_of_strongest": 3, "kinetic_energy_and_motion": "O 73%, P 21%; bends PO₄ groups"}, {"frequency_cm-1": 567, "symmetry": "A1", "area_percent_of_strongest": 2, "kinetic_energy_and_motion": "O 75%, P 18%; bends PO₄ groups"}, {"frequency_cm-1": 571, "symmetry": "B2", "area_percent_of_strongest": "<1", "kinetic_energy_and_motion": "O 79%, P 16%; bends PO₄ groups"}, {"frequency_cm-1": 572, "symmetry": "B1", "area_percent_of_strongest": "<1", "kinetic_energy_and_motion": "O 73%, P 20%; bends PO₄ groups"}, {"frequency_cm-1": 592, "symmetry": "B1", "area_percent_of_strongest": "<1", "kinetic_energy_and_motion": "H 96%; turns H₂O groups"}, {"frequency_cm-1": 596, "symmetry": "A2", "area_percent_of_strongest": "<1", "kinetic_energy_and_motion": "H 96%; turns H₂O groups"}, {"frequency_cm-1": 730, "symmetry": "A2", "area_percent_of_strongest": "<1", "kinetic_energy_and_motion": "H 96%; turns H₂O groups"}, {"frequency_cm-1": 738, "symmetry": "B1", "area_percent_of_strongest": "<1", "kinetic_energy_and_motion": "H 97%; turns H₂O groups"}, {"frequency_cm-1": 747, "symmetry": "B2", "area_percent_of_strongest": "<1", "kinetic_energy_and_motion": "H 95%; turns H₂O groups"}, {"frequency_cm-1": 756, "symmetry": "A1", "area_percent_of_strongest": "<1", "kinetic_energy_and_motion": "H 95%; turns H₂O groups"}, {"frequency_cm-1": 769, "symmetry": "A1", "area_percent_of_strongest": "<1", "kinetic_energy_and_motion": "H 91%; turns H₂O groups"}, {"frequency_cm-1": 769, "symmetry": "A2", "area_percent_of_strongest": "<1", "kinetic_energy_and_motion": "H 97%; turns H₂O groups"}, {"frequency_cm-1": 771, "symmetry": "B1", "area_percent_of_strongest": "<1", "kinetic_energy_and_motion": "H 97%; turns H₂O groups"}, {"frequency_cm-1": 797, "symmetry": "B2", "area_percent_of_strongest": "<1", "kinetic_energy_and_motion": "H 92%; turns H₂O groups"}, {"frequency_cm-1": 815, "symmetry": "B1", "area_percent_of_strongest": "<1", "kinetic_energy_and_motion": "H 96%; turns H₂O groups"}, {"frequency_cm-1": 819, "symmetry": "A2", "area_percent_of_strongest": "<1", "kinetic_energy_and_motion": "H 95%; turns H₂O groups"}, {"frequency_cm-1": 824, "symmetry": "B2", "area_percent_of_strongest": "<1", "kinetic_energy_and_motion": "H 94%; turns H₂O groups"}, {"frequency_cm-1": 824, "symmetry": "A1", "area_percent_of_strongest": "<1", "kinetic_energy_and_motion": "H 94%; turns H₂O groups"}, {"frequency_cm-1": 832, "symmetry": "B1", "area_percent_of_strongest": "<1", "kinetic_energy_and_motion": "H 96%; turns H₂O groups"}, {"frequency_cm-1": 844, "symmetry": "A2", "area_percent_of_strongest": "<1", "kinetic_energy_and_motion": "H 96%; turns H₂O groups"}, {"frequency_cm-1": 848, "symmetry": "A2", "area_percent_of_strongest": "<1", "kinetic_energy_and_motion": "H 98%; turns H₂O groups"}, {"frequency_cm-1": 853, "symmetry": "B1", "area_percent_of_strongest": "<1", "kinetic_energy_and_motion": "H 96%; turns H₂O groups"}, {"frequency_cm-1": 877, "symmetry": "A1", "area_percent_of_strongest": "<1", "kinetic_energy_and_motion": "H 93%; turns H₂O groups"}, {"frequency_cm-1": 890, "symmetry": "B2", "area_percent_of_strongest": "<1", "kinetic_energy_and_motion": "H 92%; turns H₂O groups"}, {"frequency_cm-1": 913, "symmetry": "A2", "area_percent_of_strongest": "<1", "kinetic_energy_and_motion": "H 85%; turns H₂O groups"}, {"frequency_cm-1": 916, "symmetry": "B1", "area_percent_of_strongest": "<1", "kinetic_energy_and_motion": "H 96%; turns H₂O groups"}, {"frequency_cm-1": 925, "symmetry": "A2", "area_percent_of_strongest": "<1", "kinetic_energy_and_motion": "H 95%; turns H₂O groups"}, {"frequency_cm-1": 925, "symmetry": "A1", "area_percent_of_strongest": 12, "kinetic_energy_and_motion": "O 58%, H 40%; stretches P–O symmetrically"}, {"frequency_cm-1": 925, "symmetry": "B2", "area_percent_of_strongest": 2, "kinetic_energy_and_motion": "O 66%, H 32%; stretches P–O symmetrically"}, {"frequency_cm-1": 938, "symmetry": "B2", "area_percent_of_strongest": "<1", "kinetic_energy_and_motion": "H 67%, O 24%; turns H₂O groups"}, {"frequency_cm-1": 944, "symmetry": "B1", "area_percent_of_strongest": "<1", "kinetic_energy_and_motion": "H 81%; turns H₂O groups"}, {"frequency_cm-1": 950, "symmetry": "A1", "area_percent_of_strongest": 5, "kinetic_energy_and_motion": "H 55%, O 34%; turns H₂O groups"}, {"frequency_cm-1": 952, "symmetry": "B1", "area_percent_of_strongest": 3, "kinetic_energy_and_motion": "H 93%; turns H₂O groups"}, {"frequency_cm-1": 958, "symmetry": "A2", "area_percent_of_strongest": "<1", "kinetic_energy_and_motion": "H 90%; turns H₂O groups"}, {"frequency_cm-1": 959, "symmetry": "A1", "area_percent_of_strongest": 3, "kinetic_energy_and_motion": "H 79%, O 17%; turns H₂O groups"}, {"frequency_cm-1": 972, "symmetry": "B2", "area_percent_of_strongest": "<1", "kinetic_energy_and_motion": "H 83%; turns H₂O groups"}, {"frequency_cm-1": 974, "symmetry": "A1", "area_percent_of_strongest": 1, "kinetic_energy_and_motion": "H 79%; turns H₂O groups"}, {"frequency_cm-1": 982, "symmetry": "B2", "area_percent_of_strongest": "<1", "kinetic_energy_and_motion": "H 58%, O 28%; turns H₂O groups"}, {"frequency_cm-1": 989, "symmetry": "B2", "area_percent_of_strongest": "<1", "kinetic_energy_and_motion": "H 51%, O 32%, P 17%"}, {"frequency_cm-1": 989, "symmetry": "A1", "area_percent_of_strongest": "<1", "kinetic_energy_and_motion": "O 40%, H 36%, P 24%; stretches P–O antisymmetrically"}, {"frequency_cm-1": 997, "symmetry": "B1", "area_percent_of_strongest": "<1", "kinetic_energy_and_motion": "H 94%; turns H₂O groups"}, {"frequency_cm-1": 1001, "symmetry": "A2", "area_percent_of_strongest": "<1", "kinetic_energy_and_motion": "H 98%; turns H₂O groups"}, {"frequency_cm-1": 1015, "symmetry": "B2", "area_percent_of_strongest": "<1", "kinetic_energy_and_motion": "H 79%, O 15%; turns H₂O groups"}, {"frequency_cm-1": 1020, "symmetry": "A1", "area_percent_of_strongest": 2, "kinetic_energy_and_motion": "H 83%; turns H₂O groups"}, {"frequency_cm-1": 1024, "symmetry": "B1", "area_percent_of_strongest": "<1", "kinetic_energy_and_motion": "O 46%, P 30%, H 24%; stretches P–O antisymmetrically"}, {"frequency_cm-1": 1031, "symmetry": "A2", "area_percent_of_strongest": "<1", "kinetic_energy_and_motion": "O 46%, P 34%, H 20%; stretches P–O antisymmetrically"}, {"frequency_cm-1": 1045, "symmetry": "A1", "area_percent_of_strongest": "<1", "kinetic_energy_and_motion": "O 48%, P 35%, H 17%; stretches P–O antisymmetrically"}, {"frequency_cm-1": 1098, "symmetry": "B2", "area_percent_of_strongest": "<1", "kinetic_energy_and_motion": "O 46%, P 34%, H 19%; stretches P–O antisymmetrically"}, {"frequency_cm-1": 1670, "symmetry": "B1", "area_percent_of_strongest": "<1", "kinetic_energy_and_motion": "H 94%; bends H₂O groups"}, {"frequency_cm-1": 1674, "symmetry": "A1", "area_percent_of_strongest": "<1", "kinetic_energy_and_motion": "H 94%; bends H₂O groups"}, {"frequency_cm-1": 1678, "symmetry": "A2", "area_percent_of_strongest": "<1", "kinetic_energy_and_motion": "H 94%; bends H₂O groups"}, {"frequency_cm-1": 1679, "symmetry": "B2", "area_percent_of_strongest": "<1", "kinetic_energy_and_motion": "H 94%; bends H₂O groups"}, {"frequency_cm-1": 1692, "symmetry": "A2", "area_percent_of_strongest": "<1", "kinetic_energy_and_motion": "H 94%; bends H₂O groups"}, {"frequency_cm-1": 1696, "symmetry": "B2", "area_percent_of_strongest": "<1", "kinetic_energy_and_motion": "H 94%; bends H₂O groups"}, {"frequency_cm-1": 1700, "symmetry": "B1", "area_percent_of_strongest": "<1", "kinetic_energy_and_motion": "H 94%; bends H₂O groups"}, {"frequency_cm-1": 1701, "symmetry": "A1", "area_percent_of_strongest": "<1", "kinetic_energy_and_motion": "H 94%; bends H₂O groups"}, {"frequency_cm-1": 1702, "symmetry": "B2", "area_percent_of_strongest": "<1", "kinetic_energy_and_motion": "H 94%; bends H₂O groups"}, {"frequency_cm-1": 1710, "symmetry": "A1", "area_percent_of_strongest": "<1", "kinetic_energy_and_motion": "H 94%; bends H₂O groups"}, {"frequency_cm-1": 1733, "symmetry": "A1", "area_percent_of_strongest": 1, "kinetic_energy_and_motion": "H 94%; bends H₂O groups"}, {"frequency_cm-1": 1744, "symmetry": "B2", "area_percent_of_strongest": "<1", "kinetic_energy_and_motion": "H 94%; bends H₂O groups"}, {"frequency_cm-1": 2972, "symmetry": "A2", "area_percent_of_strongest": 38, "kinetic_energy_and_motion": "H 92%; stretches O–H antisymmetrically"}, {"frequency_cm-1": 2973, "symmetry": "B1", "area_percent_of_strongest": 4, "kinetic_energy_and_motion": "H 92%; stretches O–H antisymmetrically"}, {"frequency_cm-1": 2995, "symmetry": "B1", "area_percent_of_strongest": 3, "kinetic_energy_and_motion": "H 92%; stretches O–H antisymmetrically"}, {"frequency_cm-1": 2999, "symmetry": "A2", "area_percent_of_strongest": "<1", "kinetic_energy_and_motion": "H 92%; stretches O–H antisymmetrically"}, {"frequency_cm-1": 3027, "symmetry": "A1", "area_percent_of_strongest": 11, "kinetic_energy_and_motion": "H 93%; stretches O–H"}, {"frequency_cm-1": 3038, "symmetry": "B2", "area_percent_of_strongest": 9, "kinetic_energy_and_motion": "H 93%; stretches O–H"}, {"frequency_cm-1": 3042, "symmetry": "A1", "area_percent_of_strongest": 15, "kinetic_energy_and_motion": "H 95%; stretches O–H"}, {"frequency_cm-1": 3061, "symmetry": "B2", "area_percent_of_strongest": 5, "kinetic_energy_and_motion": "H 94%; stretches O–H"}, {"frequency_cm-1": 3062, "symmetry": "B1", "area_percent_of_strongest": 7, "kinetic_energy_and_motion": "H 92%; stretches O–H antisymmetrically"}, {"frequency_cm-1": 3073, "symmetry": "A2", "area_percent_of_strongest": 5, "kinetic_energy_and_motion": "H 92%; stretches O–H antisymmetrically"}, {"frequency_cm-1": 3101, "symmetry": "A1", "area_percent_of_strongest": 13, "kinetic_energy_and_motion": "H 93%; stretches O–H"}, {"frequency_cm-1": 3110, "symmetry": "A2", "area_percent_of_strongest": 6, "kinetic_energy_and_motion": "H 95%; stretches O–H symmetrically"}, {"frequency_cm-1": 3129, "symmetry": "B1", "area_percent_of_strongest": 10, "kinetic_energy_and_motion": "H 95%; stretches O–H symmetrically"}, {"frequency_cm-1": 3137, "symmetry": "B2", "area_percent_of_strongest": 9, "kinetic_energy_and_motion": "H 93%; stretches O–H"}, {"frequency_cm-1": 3155, "symmetry": "A1", "area_percent_of_strongest": 2, "kinetic_energy_and_motion": "H 94%; stretches O–H"}, {"frequency_cm-1": 3165, "symmetry": "A1", "area_percent_of_strongest": 17, "kinetic_energy_and_motion": "H 93%; stretches O–H"}, {"frequency_cm-1": 3176, "symmetry": "B2", "area_percent_of_strongest": 1, "kinetic_energy_and_motion": "H 94%; stretches O–H"}, {"frequency_cm-1": 3200, "symmetry": "B2", "area_percent_of_strongest": "<1", "kinetic_energy_and_motion": "H 95%; stretches O–H"}, {"frequency_cm-1": 3205, "symmetry": "B1", "area_percent_of_strongest": "<1", "kinetic_energy_and_motion": "H 94%; stretches O–H"}, {"frequency_cm-1": 3212, "symmetry": "A2", "area_percent_of_strongest": 3, "kinetic_energy_and_motion": "H 94%; stretches O–H"}, {"frequency_cm-1": 3297, "symmetry": "A1", "area_percent_of_strongest": 100, "kinetic_energy_and_motion": "H 96%; stretches O–H symmetrically"}, {"frequency_cm-1": 3307, "symmetry": "B2", "area_percent_of_strongest": 5, "kinetic_energy_and_motion": "H 94%; stretches O–H"}, {"frequency_cm-1": 3510, "symmetry": "A1", "area_percent_of_strongest": 9, "kinetic_energy_and_motion": "H 94%; stretches O–H"}, {"frequency_cm-1": 3514, "symmetry": "B2", "area_percent_of_strongest": 5, "kinetic_energy_and_motion": "H 94%; stretches O–H"}], "optical_modes_by_where_symmetry_allows_them": {"Raman": "33A2", "Raman and infrared": "41A1 + 32B1 + 41B2"}, "mean_electronic_permittivity": 2.23}, "ground_state": {"method": "r²SCAN+rVV10", "program": "dft", "energy_above_hull_meV_per_atom": 0, "magnetic_order": "none"}, "notes_on_the_results": {"notes": ["Its lines under 50 cm⁻¹ aren't counted among the strongest, in the shares or in the efficiencies. They lie close to the laser's own line, and their areas go nearly as the inverse square of an unsure frequency. As calculated, and in percent of the strongest line above 50 cm⁻¹, those areas are 1 at 22 and 1 at 47 cm⁻¹.", "In the vibration at 3297 cm⁻¹, with the largest move of an atom taken as 0.1 Å, the first-order changes of length include +0.02 to +0.11 Å for O–H (0.98 to 1.00 Å long, and changing most at 0.99).", "For the three strongest lines above 50 cm⁻¹, the sites with at least 15% of the kinetic energy are: H7 (36%) and H4 (22%) in the A1 line at 3297 cm⁻¹; H6 (57%) and H3 (31%) in the A2 line at 2972 cm⁻¹; H5 (40%), H7 (31%) and H2 (17%) in the A1 line at 3165 cm⁻¹. An element's sites are numbered in the structure's order.", "The lowest frequency is too near zero to tell whether the crystal would distort, since for such a vibration a real one under 37 cm⁻¹ can't be told from an imaginary one.", "The polar mode at 22 cm⁻¹ is so soft that a small error in the forces would move it far.", "Polar modes are given at their transverse frequencies, with only the Raman area that is scattered within about 15 cm⁻¹ of those. Their longitudinal and oblique waves scatter at other frequencies, up to 3527 cm⁻¹, and are left out of the lines, the total and the shares."]}, "run_times": {"this_property": ["r²SCAN+rVV10 finite-difference Γ-point phonons with their ground state (50 atoms, 24 k-points): 13 min on 16 vCPUs (Intel Xeon).", "r²SCAN DFPT permittivity and Born charges with their ground state (50 atoms, 24 k-points, further k-points of its own for the field's response): 27 s on 16 vCPUs (AMD EPYC).", "r²SCAN DFPT Raman tensors and χ⁽²⁾ with their ground state (50 atoms, 18 k-points, 24-point k-mesh for the density and further k-points of its own for the field's response): 3.5 min on 16 vCPUs (Intel Xeon).", "Together these used 4.5 vCPU-hours."]}}